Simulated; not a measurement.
{"formula": "SiP2O7", "space_group": "Pa-3", "property": "the electronic and static permittivities, Born charges and optical vibrations at Γ", "method": {"name": "the dielectric response, starting from the crystal as relaxed in r²SCAN+rVV10", "program": "our DFT code", "run_in": "r²SCAN+rVV10", "as_run": ["Our DFT code calculated the response to a field by perturbation theory in r²SCAN, and the vibrations at Γ from displacements in r²SCAN+rVV10, for the relaxed crystal."], "by_quantity": ["birefringence: r²SCAN, of the electrons alone, at long wavelengths; in size", "electronic permittivity: r²SCAN", "refractive index: r²SCAN, of the electrons alone, at long wavelengths"], "in_general": "Perturbation theory gives the electronic permittivity and, except in most magnets, the Born charges. Where it can't take the ground state's functional, another stands in. Harmonic vibrations give the ions' part. Against measurements, r²SCAN's electronic permittivity was typically 5% off (HSE06's 2%), at worst 31% high or 66% low, and the top frequency 3%. Across 120 crystals, r²SCAN's static permittivity was typically 4% off below 20, and 21% above. Our DFT code gives the electrons' response and force constants. A repeat uses VASP. Our own scripts take slopes where runs give only forces or Berry phases, impose symmetry and sum rules, find the modes, and apply Gonze and Lee's formulas.", "caveats": ["This is the small average cell, with straight P–O–P links. The real cubic crystal has a cell 27 times as large, in which most are bent."]}, "notes": ["Our DFT code calculated the response to a field by perturbation theory in r²SCAN, and the vibrations at Γ from displacements in r²SCAN+rVV10, for the relaxed crystal."], "values": {"electronic_permittivity": "2.59 (in r²SCAN)", "static_permittivity": 6.4, "refractive_index": "1.608 (in r²SCAN)", "birefringence": "0 (in r²SCAN)", "lowest_optical_vibration_at_Γ_in_cm⁻¹": 96, "highest_vibration_at_Γ_without_the_longitudinal_shift_in_cm⁻¹": 1364, "highest_vibration_at_Γ_with_the_longitudinal_shift_in_cm⁻¹": 1364}, "structure": {"cell": {"a": 7.637}, "sites": [["Si", "4a", 0, 0, 0], ["P", "8c", 0.3799, 0.3799, 0.3799], ["O", "4b", 0.5, 0.5, 0.5], ["O", "24d", 0.0613, 0.6931, 0.3946]], "relaxed_in": "r²SCAN+rVV10", "starting_structure": "a calculated one from the Materials Project"}, "notes_on_the_results": {"notes": ["Electronic permittivity ε∞, with the ions held: 2.59. Well below the gap and above the vibrations, the mean gives a refractive index of 1.608.", "Born charges in e, as means over directions: Si +4.54, P +3.92, O1 −1.93 (principal values −3.96, −0.91 and −0.91), O2 −1.74 (principal values −3.02, −1.13 and −1.08).", "Static permittivity, with the ions free and the cell held: 6.44. Of the 3.86 that the ions add to the mean, 1.90 comes from the vibration at 444 cm⁻¹ (kinetic energy 56% O and 37% Si), 0.91 from that at 450 cm⁻¹ (67% O, 17% Si and 16% P) and 0.38 from that at 1206 cm⁻¹ (67% O and 32% P). The polar vibrations' mean frequency, weighted by what each adds and taken over inverse squares, is 442 cm⁻¹. That leaves out those under 143 cm⁻¹, which together add only 0.05.", "Optical vibrations at Γ, without the longitudinal shift, run from 96 to 1364 cm⁻¹, and number 117. The lowest one's kinetic energy is 99% O, and the highest one's 70% O and 30% P. With the field that a long polar wave brings, the polar vibrations reach 1350 cm⁻¹ at most, so the highest frequency is still the 1364 of one that isn't polar."]}, "run_times": {"this_calculation": ["Our DFT code, r²SCAN+rVV10 finite-difference Γ-point phonons with their ground state (40 atoms, 3×3×3 k-mesh): 56 s on 16 vCPUs (AMD EPYC).", "Our DFT code, r²SCAN DFPT permittivity and Born charges with their ground state (40 atoms, 3×3×3 k-mesh, 3×3×3 k-mesh for the density and further k-points of its own for the field's response): 11 s on 16 vCPUs (AMD EPYC).", "Together these used 18 vCPU-minutes."]}}